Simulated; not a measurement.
{"formula": "Tl2ZnSnBr6", "space_group": "R-3", "property": "Bader charges", "method": {"name": "r²SCAN+rVV10, with Bader's analysis of the density", "program": "our DFT code", "known_error": "In our tests on over 100 crystals, our DFT code's and VASP's mean charges of an element differed by 0.01 e in the median, and by about 0.3 e at most, in perchlorates, where our DFT code's match a calculation with all the electrons."}, "notes": ["A Bader charge is not an oxidation state: in a salt it's usually smaller, and in an alloy it also counts how the atoms share the space.", "Our own script averages the atoms' charges, and gives any maximum of the density on a bond between two like atoms of a non-metal or metalloid to those atoms.", "The values leave out spin–orbit coupling.", "The remaining notes are on the crystal's structure and ground state.", "Without spin–orbit coupling, the gap in r²SCAN+rVV10 of a halide of Tl or Pb is typically about 10% too narrow."], "structure": {"cell": {"a": 7.769, "c": 17.975}, "sites": [["Tl", "6c", 0, 0, 0.236], ["Zn", "3a", 0, 0, 0], ["Sn", "3b", 0, 0, 0.5], ["Br", "18f", 0.0272, 0.4371, 0.7489]], "relaxed_in": "r²SCAN+rVV10", "starting_structure": "a calculated one from the Alexandria database"}, "values": {"mean_charges_e": {"Tl": 0.73, "Zn": 1.08, "Sn": 1.22, "Br": -0.63}, "mean_basin_volumes_Å3": {"Tl": 33.6, "Zn": 11.5, "Sn": 22.5, "Br": 35.3}}, "ground_state": {"method": "r²SCAN+rVV10", "program": "our DFT code", "energy_above_hull_meV_per_atom": 70, "magnetic_order": "none"}, "notes_on_the_results": {"notes": ["The remaining notes are on the crystal's structure and ground state.", "The crystal's relaxation began in space group R3 with 10 atoms in the primitive cell, and ended within 0.03 Å of the higher symmetry of space group R-3."]}, "run_times": {"this_property": ["Our DFT code, r²SCAN+rVV10 single point with Bader charges (10 atoms, 5×5×5 k-mesh): 46 s on 4 vCPUs (Intel Xeon)."]}}